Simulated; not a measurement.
{"formula": "RhAs2", "space_group": "P2_1/c", "property": "point defect", "of": {"defect": "O on As's site", "site": ["As", "4e", 0.1614, 0.1291, 0.8182]}, "method": {"name": "DD-RSH-CAM supercell at one k-point, with the atoms held where r²SCAN left them after a search in PBEsol, and corrected for its size", "program": "VASP 6.6.1, with our DFT code for the band gap and the permittivities, and pydefect 0.10.1 for the correction", "known_error": "Seventeen donors' levels were 0.19 eV from measured ones on average, but the six deeper than 0.1 eV were 0.4 off and the worst 1.7."}, "notes": ["Those differ slightly, which adds to the error of any difference between the runs, and can by itself fail a check.", "VASP then ran DD-RSH-CAM on three of the defect's structures and on the perfect cell, with the atoms held. Those are the states that were stable in r²SCAN or might become so, and the hybrid hasn't tested any other charge. The valence-band top is the perfect cell's highest level, moved by r²SCAN's step from its k-point to the true top, and the gap of 0.5 eV is DD-RSH-CAM's by our DFT code. DD-RSH-CAM's share of exact exchange falls from 100% at short range to 4% at long range, which is the inverse of the crystal's electronic permittivity, and is half way between at 0.3 Å. Where a band edge is made of d levels whose shell isn't full, DD-RSH-CAM's gap can be far too wide: by 1 to 3 eV in the monoxides from MnO to NiO (Liu et al., 2020, J. Phys.: Condens. Matter 32, 015502). In our tests it is 0.7 eV too wide in TiO₂, whose shell is empty, and in LiCoO₂, whose cobalt has no moment, it is 6.5 eV where HSE06 gives 4.2.", "This method can miss carriers that trap themselves on low-spin Co in its oxides, so it may miss one on Rh here, and a shallow level may in truth be deep.", "Only the nearest neighbours are listed, so longer bonds may be left out.", "A shallow level's depth isn't the hybrid's own, since the model takes its mass and permittivity from the study in r²SCAN."], "caution": "Some of these results are doubtful; see the notes after them.", "values": {"host_band_gap_eV": 0.5, "stable_charges": [0, -1], "transition_levels": [{"charges": "0/-1", "above_valence_band_eV": 0.0, "below_conduction_band_eV": 0.5, "kind": "shallow acceptor"}]}, "structure": {"cell": {"a": 6.092, "b": 6.106, "c": 6.178, "beta": 114.17}, "sites": [["Rh", "4e", 0.2278, 0.0009, 0.2114], ["As", "4e", 0.1614, 0.1291, 0.8182], ["As", "4e", 0.3434, 0.6274, 0.1311]], "relaxed_in": "r²SCAN", "starting_structure": "a calculated one from the Materials Project"}, "ground_state": {"method": "r²SCAN", "program": "our DFT code", "energy_above_hull_meV_per_atom": 0, "magnetic_order": "none"}, "notes_on_the_results": {"notes": ["Charges from +1 to −1 were calculated, in a supercell of 72 atoms whose images lie 11.3 Å apart. There, at one mean-value k-point, away from Γ, VASP relaxed ten defect structures with PBEsol, and then, with r²SCAN, the best at each charge that the defect held. A relaxation stops, often at its first step in the second functional, once it is predicted to gain under 4 meV more in the first or 8 meV in the second, and that gain is counted. One that runs out of steps may have up to 50 meV left. The size correction (after Kumagai and Oba) uses a static permittivity of 28 to 30 by axis, from our DFT code's perturbation theory with r²SCAN. That functional gives this crystal a direct gap of only 0.54 eV, so the permittivity is a rough one, from a coarse k-mesh that avoids the points of high symmetry. Of two sites it is on the one that is lowest at a charge of +1, by 0.05 eV in PBEsol. Its other charges were started only there, and on another site its levels may differ.", "As the Fermi level rises through the gap, the defect's charge goes from 0 to −1. (0/−1) is shallow: no deeper state of its hole was found, and a hydrogen-like model with a calculated band mass of 0.48 free-electron masses binds it by under 0.01 eV. No positive state was found to be stable in the gap (though the crossing (+1/−1) lies only 0.05 eV inside the valence band).", "Counting from the valence-band top, the study from r²SCAN's energies, in HSE06's gap of 0.7 eV, has (+1/−1) at 0.27 eV. That puts (+1/−1) 0.46 eV below HSE06's conduction-band bottom.", "At a charge of −1, it has 1 As at 1.82 Å and 1 Rh at 2.31 Å, where As had 3 Rh at 2.43 Å and 1 As at 2.46 Å (of which 2 Rh are now 2.80 to 2.84 Å away), and lies 0.4 Å off the site.", "At a charge of 0, DD-RSH-CAM leaves a force of 0.8 eV/Å, net of any in the perfect cell, on an atom of a localised state that misses being stable by 0.10 eV, so that state might gain up to some tenths of an eV by relaxing.", "The remaining notes are on the crystal's structure and ground state.", "An estimate puts this formula's other structure higher. It rests on a stored DFT result in ABINIT's r²SCAN, shifted by a fit to the scale of our DFT code's r²SCAN. Only the shift depends on a structure that a learned potential relaxed.", "In r²SCAN, a gap as narrow as this crystal's is often half the real one, or less."]}, "run_times": {"this_property": ["Our DFT code, r²SCAN DFPT permittivity and Born charges with their ground state (12 atoms, 180 k-points, further k-points of its own for the field's response): 3.2 min on 16 vCPUs (AMD EPYC).", "Our DFT code, RPA@r²SCAN dielectric matrix at one q-point with its ground state (12 atoms, 4 k-points, 874 empty bands, 150 eV screening cutoff): 22 s on 16 vCPUs (AMD EPYC).", "Our DFT code, DD-RSH-CAM single point (12 atoms, 72 k-points): 3.0 min on 16 vCPUs (AMD EPYC).", "Our DFT code, DD-RSH-CAM's screened stand-in single point with band energies (12 atoms, 72 k-points, bands at 7 k-points): 4.4 min on 16 vCPUs (AMD EPYC).", "Our DFT code, r²SCAN single point (12 atoms, 48 k-points): 6 s on 4 vCPUs (AMD EPYC).", "Our DFT code, HSE06 single point with band energies (12 atoms, 72 k-points, bands at 7 k-points): 2.9 min on 16 vCPUs (AMD EPYC).", "Our DFT code, r²SCAN single point with band energies (12 atoms, 96 k-points, bands at 4 k-points): 9 s on 4 vCPUs (AMD EPYC).", "Our DFT code, r²SCAN DFPT permittivity and Born charges with their ground state (12 atoms, 40 k-points): 3.3 min on 16 vCPUs (AMD EPYC).", "Our DFT code, r²SCAN DFPT Γ-point phonons with their ground state (12 atoms, 40 k-points): 11 min on 16 vCPUs (AMD EPYC).", "pydefect, finite-size charge corrections, 11 runs: 2 to 4 s each on 4 vCPUs, summing to 33 s.", "Its runs, timed or not, include those on the perfect crystal, and the semilocal search for the defect's structures."]}}